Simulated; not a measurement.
{"film": "amorphous InGaZnO₄ of low density (5.24 g/cm³)", "defect": "an oxygen vacancy", "series": "Oxygen vacancies in amorphous InGaZnO₄ of low density (5.24 g/cm³), from site to site", "method": "Plane-wave PAW DFT in our DFT code, at the one k-point (¼, ¼, ¼) and at the film's own fixed lattice. r²SCAN found the structures, with the middle of a smooth cutoff at 330 eV in the searches and then at 540 eV. HSE06, DD-PBE0 and HISS are single points at those structures, at 510 eV. DD-PBE0 has 1/ε∞ = 0.307 of exact exchange, by the film's calculated ε∞, and HISS is a double range-separated hybrid. An even number of electrons was relaxed without spin, and then tested for a lower magnetic state in r²SCAN, but in the hybrids only at saddles with a narrow gap. \"HSE06, relaxed\" is no single point, but has each structure converged again in HSE06. At each charge DFT relaxed starting structures about the site, and for a full shell that stayed there a learned potential proposed more. The lowest form at the site was taken, which needn't be the lowest in the cell. Where hops were searched, it then settled, step by step, into any lower minimum that it reaches with its electrons kept, either over less than 0.2 eV or, if that minimum is no hop away, by a way no higher than its lowest hop. Values are for the settled form unless they say otherwise. A vacancy lies at that O site of the perfect film which is left over when all O are matched to those by the least movement, so it can move while trapped electrons stay on some of the same metals. An ionised one often settles at another site, and its main level then includes that move. Annealing, which wasn't done, would let an ionised one find lower sites and the glass close up further about it, and so raise its levels. A formation energy has the Fermi level at the conduction edge, counts O from ½O₂ and H from ½H₂ at rest, and has Kumagai and Oba's correction for a charge's images. A level (q/q′) is the Fermi level at which those charges tie. Levels are counted from the same method's conduction edge in the perfect cell, with its atoms at rest, so a negative one is in the gap and a positive one in the band. That edge is at Γ, from a 2×2×2 mesh. Electrons that spread over more than a quarter of the atoms are the band's, and give no value. Atoms' shares and charges, lengths and harmonic wavenumbers are r²SCAN's. A free energy adds the ideal gas and three modes for each atom that comes or goes, and no other change in the film's vibrations or edges. To see whether the glass itself had relaxed, each full shell's form was undone, with any missing O put back in the best of up to 25 holes. A form one hop away wasn't, and may include such a gain. It's the end of one of the lowest few hops, and others may end lower. In, Ga and Zn count as bonded to O within 2.65, 2.35 and 2.5 Å, and to H within 2.45, 2.2 and 2.25. A bond to O is broken or made if it passes that by 0.15 Å on both sides. Coordinates are in Å from the O, the vacant site, the H or the middle of two H.", "film's_making": "The film is modelled by 8 cubic, periodic and stoichiometric cells of 168 atoms, with no surface and no hydrogen of their own. A learned potential cooled each from a melt, at 10 K/ps from 1,900 to 700 K, in a swollen box that it then released, which left it less dense, with wider voids. r²SCAN relaxed the cells to zero pressure, though a cube keeps a shear stress of about 1 GPa, and aged them: it put a vacancy (neutral, and +2) or a proton at each O, or a hydride beside each metal atom, relaxed, undid that and relaxed again, and kept any form that was over 0.04 eV lower with no O–O or metal–metal bond. A wider search can still find lower ones. A sputtered or ALD film isn't made so, and its structure may differ.", "known_errors": "At 34 sites r²SCAN's search was repeated with twice the effort and another seed. Of their 60 forms, 49 kept their energy within 0.05 eV. Seven came out lower, by up to 0.4 eV (about 30% of r²SCAN's gap), and four higher, by up to 0.75. Forms in five compositions were relaxed again in cells eight times as large, in r²SCAN at the lower cutoff and with no new search. Some bare vacancies then gave their electrons to the band, and fell by 0.4 to 1.5 eV (30% of r²SCAN's gap or more), so the small cell can hold forms that a film wouldn't. They were all three neutral ones whose filled level lay within 0.3 eV of the conduction edge, three of 13 from there to 0.7, and seven of nine at +1 within 0.6, but none of 13 deeper forms. With electrons kept at the defect, 39 levels moved by 0.05 eV (root mean square; 4% of that gap), and 81 formation energies by 0.06, but 20 others, in which more than five atoms move over 0.5 Å, by 0.18 (15%). At the same structures, 16 r²SCAN levels differed in VASP by 0.04 eV, and 40 formation energies by 0.07 (root mean squares; 3 and 5% of the gap). From each method's conduction edge, 29 levels lay on average 0.57 eV higher in r²SCAN than in the RPA with G₀W₀'s edge, and 0.40 higher in HSE06 (19 and 14% of G₀W₀'s gap). DD-PBE0's and HISS's differed from the RPA's by 2 and 5% of it (root mean squares), though their gaps are 17% wider. Where the ionised vacancy barely stays at its site, how far it settles depends on the search. ", "lab_check": "We found no measured thermodynamic level or formation energy of this defect in an amorphous film, so those and their trends with composition are unchecked. In crystalline ZnO, each method makes the vacancy deep, with no stable +1 charge, as is observed. Its filled level's depth there was 32% (1.0 eV) less than its absorption peak's energy in HSE06, which misses our bar of 0.8 eV, and 9 to 11% less in DD-PBE0 and HISS. With no bar set, 53 neutral vacancies' filled levels in amorphous InGaZnO₄ were compared with the mean optical depths of states in two sorts of transistor, which were put down to vacancies only by comparison with DFT. On average HSE06's were 17 and 31% too shallow, DD-PBE0's 36 and 13% too deep, and HISS's within 15%. HSE06's gap of amorphous InGaZnO₄ is 21% under measured ones, and DD-PBE0's and HISS's are 8 to 9% over.", "cell": {"atoms": "In24 Ga24 Zn24 O96", "side_Å": 13.43, "film's_density_g/cm³": 5.24}, "site": "cell 7, site 142 (Ga2Zn2), an O that was chosen at random, apart from its cell's others", "that_O_in_the_perfect_film": {"its_metals_(and_how_many_O_each_has)": "Ga at 1.86 Å (4 O), Ga at 1.90 Å (4 O), Zn at 2.03 Å (4 O), Zn at 2.27 Å (4 O)", "Bader_charge_e": -1.33, "electron's_potential_energy_over_the_mean_at_O_eV": -0.65, "atoms_within_3.5_Å_xyz": "O 0.00 0.00 0.00; Ga 0.49 -1.02 1.47; Ga 1.27 0.97 -1.04; Zn -1.80 -0.39 -0.85; Zn -0.78 2.04 0.63; O 0.47 2.60 -0.67; O 0.49 0.15 2.87; O -2.55 1.41 0.08; O 2.96 0.52 -0.50; O 1.94 -2.07 1.13; O -0.76 -2.32 1.89; O 1.23 0.49 -2.82; O -1.94 0.64 -2.48; O -2.72 -1.96 -0.47"}, "cell's_gap_eV": {"r²SCAN": 1.35, "HSE06": 2.48, "DD-PBE0": 3.72, "HISS": 3.36, "HSE06, relaxed": 2.5}, "calculated_static_permittivity_in_the_correction": 10.0, "charges": [{"charge": "+2", "starting_structures": "27, of which 4 went to another place or bonding", "film's_change": {"furthest_move": "O by 1.53 Å", "move_over_0.5_Å": "21 O, 6 In, 10 Zn and 4 Ga", "bonds_broken": "8 In–O and 6 Zn–O", "bonds_made": "5 In–O, 2 Ga–O and 6 Zn–O"}, "atoms_within_3.5_Å_xyz": "Zn -0.49 1.45 0.97; O 0.82 2.14 -0.31; O 0.49 0.33 2.26; Zn -2.07 -0.48 -1.29; Ga 0.71 -1.46 1.94; O -2.27 1.19 -0.03; Ga 2.00 1.09 -1.25; O 1.43 -2.50 0.66; O 1.17 0.30 -2.71; O 2.99 -0.09 -0.31; O -0.92 -2.30 2.12; O -1.71 0.75 -2.68; O -2.65 -2.00 -0.51; Zn 2.81 -1.96 -0.56", "formation_energy_eV": {"r²SCAN": 3.56, "HSE06": 3.73, "DD-PBE0": 4.8, "HISS": 4.61, "HSE06, relaxed": 3.81}, "of_which_the_images'_correction_in_r²SCAN_eV": 0.45, "a_lower_form_one_hop_away": {"hop": "the vacancy moves", "barrier_in_r²SCAN_eV": 1.23, "formation_energy_eV": {"r²SCAN": 3.37, "HSE06": 3.63, "DD-PBE0": 4.75, "HISS": 4.63, "HSE06, relaxed": 3.69}}}, {"charge": "+1", "starting_structures": "6, of which 1 gave electrons to the conduction band", "trapped_electrons": {"of_the_highest_filled_level": "Ga with 3 O has 32% (and gains 0.53 e), Zn with 3 O has 12% (and gains 0.13 e)", "closest_of_those_metals": "Ga–Zn at 3.25 Å, against 3.32 in the perfect film"}, "film's_change": {"furthest_move": "O by 1.52 Å", "move_over_0.5_Å": "1 O, 1 Ga, 1 In and 1 Zn", "bonds_broken": "1 Zn–O", "bonds_made": "1 In–O and 1 Ga–O"}, "trapped_electrons'_Kohn–Sham_level_eV": {"r²SCAN": -0.82, "HSE06": -1.39, "DD-PBE0": -2.48, "HISS": -1.93}, "formation_energy_eV": {"r²SCAN": 5.09, "HSE06": 5.21, "DD-PBE0": 5.87, "HISS": 6.06}, "of_which_the_images'_correction_in_r²SCAN_eV": 0.08}, {"charge": "0", "starting_structures": "35, of which 5 gave electrons to the conduction band", "trapped_electrons": {"of_the_highest_filled_level": "Ga with 3 O has 20% (and gains 0.66 e), Ga with 3 O has 17% (and gains 0.55 e)", "closest_of_those_metals": "Ga–Ga at 2.57 Å, against 3.29 in the perfect film"}, "film's_change": {"furthest_move": "Zn by 1.52 Å", "move_over_0.5_Å": "1 Zn", "bonds_broken": "2 Zn–O", "bonds_made": "1 Zn–O"}, "atoms_within_3.5_Å_xyz": "Ga 0.52 -0.81 1.15; Ga 1.17 0.73 -0.82; Zn -0.84 2.27 0.67; O 0.45 2.47 -0.65; O 0.41 0.09 2.79; O -0.70 -2.19 1.67; O -2.51 1.50 0.19; O 1.16 0.40 -2.69; O 1.98 -2.00 1.16; O 3.02 0.49 -0.55; Zn -2.24 -1.14 -2.11; O -1.96 0.64 -2.65; O -2.73 -2.07 -0.61", "trapped_electrons'_Kohn–Sham_level_eV": {"r²SCAN": -1.25, "HSE06": -1.95, "DD-PBE0": -3.05, "HISS": -2.52, "HSE06, relaxed": -1.96}, "formation_energy_eV": {"r²SCAN": 4.25, "HSE06": 4.13, "DD-PBE0": 4.25, "HISS": 4.56, "HSE06, relaxed": 4.13}, "a_lower_form_one_hop_away": {"hop": "the vacancy moves", "barrier_in_r²SCAN_eV": 1.43, "formation_energy_eV": {"r²SCAN": 2.95, "HSE06": 2.9, "DD-PBE0": 2.99, "HISS": 3.28}}}], "level_(+2/0)_from_the_conduction_edge_eV": {"r²SCAN": 0.34, "HSE06": 0.2, "DD-PBE0": -0.27, "HISS": -0.03, "HSE06, relaxed": 0.16}, "that_level_with_the_lower_forms_one_hop_away_eV": {"r²SCAN": -0.21, "HSE06": -0.36, "DD-PBE0": -0.88, "HISS": -0.68}, "stable_charge_at_the_conduction_edge,_before_any_hop": {"r²SCAN": "+2", "HSE06": "+2", "DD-PBE0": "0", "HISS": "0", "HSE06, relaxed": "+2"}, "those_methods_agree_on_it": false, "levels_with_every_charge_at_the_chosen_site_eV": {"(+2/+1)": {"r²SCAN": 1.52, "HSE06": 1.48, "DD-PBE0": 1.07, "HISS": 1.45}, "(+1/0)": {"r²SCAN": -0.84, "HSE06": -1.08, "DD-PBE0": -1.62, "HISS": -1.5}}, "correlation_energy_U_there,_the_second_electron's_level_less_the_first's_eV": {"r²SCAN": -2.36, "HSE06": -2.55, "DD-PBE0": -2.69, "HISS": -2.95}, "notes": ["At charge +2, the film doesn't go back once the defect is undone, but in r²SCAN stays 0.48 eV over where it began.", "At charge +1, relaxing in HSE06 led to another structure, with a move of 0.7 Å, so that has no value.", "In r²SCAN and HSE06, the other charge is the stable one after that hop."], "note_on_the_runs": "A run of rough relaxations has up to four, with the time of all and the steps of the longest.", "run_times": ["rough r²SCAN relaxations of a search, in our DFT code, 30 runs (167 to 168 atoms): 51 to 768 s each on 8 vCPUs (AMD EPYC).", "relaxations with a learned potential, and not DFT, 2 runs (167 atoms): 7 s each on one shared H100.", "rough r²SCAN relaxations of a search, in our DFT code, 14 runs (167 to 168 atoms): 79 to 2,416 s each on 4 vCPUs (AMD EPYC, Intel Xeon).", "r²SCAN relaxation and single point, in our DFT code, 4 runs (167 to 168 atoms): 263 to 412 s each on 8 vCPUs (AMD EPYC).", "single points in HSE06, DD-PBE0, HISS, with the search for lower states, in our DFT code, 2 runs (167 to 168 atoms): 41 to 51 s each on one H200.", "HSE06 relaxation and single point, in our DFT code, 2 runs (167 to 168 atoms): 21 to 26 s each on one H200.", "single points in HSE06, DD-PBE0, HISS, with the search for lower states, in our DFT code, 2 runs (167 atoms): 40 to 99 s each on one H100.", "HSE06 relaxation and single point, in our DFT code, 2 runs (167 atoms): 25 to 55 s each on one H100.", "the molecule O₂ in each method, in our DFT code (2 atoms): 46 s on one H200.", "r²SCAN force constants by finite differences, in our DFT code (168 atoms): 281 s on 8 vCPUs (AMD EPYC).", "r²SCAN relaxation and single point, in our DFT code (168 atoms): 15 s on one H200.", "single points in r²SCAN, HSE06, DD-PBE0, HISS, with the search for lower states, in our DFT code (168 atoms): 134 s on one H200.", "single points in HSE06, with the search for lower states, in our DFT code (168 atoms): 38 s on one H200."]}